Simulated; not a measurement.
{"formula": "Ti2V3Cr", "space_group": "R-3m", "property": "magnetic ordering temperature, exchange couplings and magnons", "method": {"name": "r²SCAN linear response, with a classical Monte Carlo", "program": "The DFT code and UppASD 6.0.2"}, "notes": ["The spins are turned slightly, with all the electrons free to relax, and the energy is mapped on E = −Σ J e·e over pairs of unit vectors, so a positive J favours parallel spins.", "The Curie–Weiss temperature is much rougher than an ordering temperature, and can have the wrong sign where couplings compete.", "A coupling's neighbours are the number of such pairs that an atom of its first site has, on average.", "The remaining notes are on the crystal's structure and ground state.", "r²SCAN puts the magnetic metals Cr, Fe and Co too low in energy beside many of their compounds, so one that has been made can seem unstable, most of all where that element is among its competing phases.", "r²SCAN can give a metal moments that are too large, or that the real one lacks, and can choose the wrong order."], "caution": "Some of these results are doubtful; see the notes after them.", "values": {"curie_temperature_K": 396, "mean_field_temperature_K": 657, "curie_weiss_temperature_K": -510, "model_keeps_the_order": true, "magnon_bandwidth_meV": 414, "mean_spins_with_what_they_induce_μB": {"V": 0.59, "Cr": 1.33}, "chief_couplings": [{"pair": "V–Cr", "distance_Å": 2.46, "neighbours": 2, "spins": "opposed", "J_meV": -46.6}, {"pair": "V–Cr", "distance_Å": 5.64, "neighbours": 4, "spins": "opposed", "J_meV": 1.1}, {"pair": "V–V", "distance_Å": 2.53, "neighbours": 4, "spins": "parallel", "J_meV": -12.3}, {"pair": "V–V", "distance_Å": 4.39, "neighbours": 4, "spins": "parallel", "J_meV": 2.5}, {"pair": "V–V", "distance_Å": 4.93, "neighbours": 4, "spins": "parallel", "J_meV": 2.3}, {"pair": "V–V", "distance_Å": 4.93, "neighbours": 2, "spins": "parallel", "J_meV": 0.1}, {"pair": "Cr–Cr", "distance_Å": 4.93, "neighbours": 6, "spins": "parallel", "J_meV": -2.7}, {"pair": "Cr–Cr", "distance_Å": 5.07, "neighbours": 6, "spins": "parallel", "J_meV": 7.3}]}, "structure": {"cell": {"a": 5.068, "c": 11.903}, "sites": [["Ti", "6c", 0, 0, 0.3742], ["V", "9d", 0.5, 0, 0.5], ["Cr", "3a", 0, 0, 0]], "relaxed_in": "r²SCAN", "starting_structure": "a guess, made by putting other elements into a known structure and scaling its cell"}, "ground_state": {"method": "r²SCAN", "program": "dft", "energy_above_hull_meV_per_atom": 83, "magnetic_order": "ferrimagnetic", "kind_of_order_is_decided_in_this_method": false}, "notes_on_the_results": {"notes": ["In this calculation it is a metal. The moment on Ti (0.44 μB) counts as induced, and not as a spin. Induced moments are by Hirshfeld's partitioning. The spins of Cr are given the atoms' own moments, by Hirshfeld's partitioning, since the DFT code's figure for the moment that turns with each is much smaller, or of the other sign. The magnons depend on that choice, and are rough.", "All of one atom's couplings add up to: V +69.3, Cr +312 meV. In such a sum each counts as positive where it favours this order. The model fades them out between 12 and 24 Å, and each sum is of the faded ones, though the chief couplings are given whole. In the model, parallel spins lie 135 meV per spin above this order, with the structure held.", "In the model this order is stable against every small turn, so no spiral, canting or other order lies lower.", "Pairs with the small moments of V carry 91% of the couplings. Such moments change their size as they turn, which the model leaves out, so the temperatures are rough. Couplings that oppose this order cancel 35% of those that favour it. The Monte Carlo's figure is sensitive to errors in that share. In a ferrimagnet the Curie–Weiss temperature describes only the susceptibility far above the transition, and says little about the transition itself.", "The magnons are from linear spin-wave theory without anisotropy, and the stiffness D of ħω = Dq² is 1070 meV Å², the geometric mean of three principal values that run from 970 to 1300. That is an exchange stiffness A of 9.8 pJ/m. The stiffness is for the crystal's own net moment, which is 4.58 times the sum of the model's spins. With the two so far apart, neither stiffness is given as a value. The higher magnons would be broadened by the electrons' spin flips.", "The response is on a k-mesh of 1,000 points, with a smearing of 0.1 eV.", "A metal's distant couplings converge slowly. In our test on 142 metals of up to 16 atoms, by the force theorem, a k-mesh 1.5 times as fine, with the couplings faded out by 36 Å, changed the mean-field temperature by a median 1%. It changed those stiffnesses and magnon speeds that we would give as values by a median 3%, and one in ten by over 14%, and it reversed the order's stability against small turns in 9 of the metals.", "The remaining notes are on the crystal's structure and ground state.", "The magnetic order is undecided, since the lowest states are too close to rank with confidence."]}, "run_times": {"this_property": ["r²SCAN single point (6 atoms, 6×6×6 k-mesh, spin-polarised, light settings): 9 s on 4 vCPUs (AMD EPYC).", "r²SCAN single point with exchange couplings (6 atoms, 10×10×10 k-mesh, spin-polarised): 6.3 min on 8 vCPUs (Intel Xeon).", "UppASD, classical Heisenberg Monte Carlo temperature scan with the model's ground state and spin waves (4 spins and 5,264 couplings per cell, supercells of some thousands of spins): 8.8 min on 4 vCPUs (AMD EPYC).", "Together these used 86 vCPU-minutes."]}}